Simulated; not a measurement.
{"formula": "TiPd2Pt", "space_group": "Cmcm", "property": "Bader charges", "method": {"name": "r²SCAN, with Bader's analysis of the density", "program": "our DFT code", "known_error": "In our tests on over 100 crystals, our DFT code's and VASP's mean charges of an element differed by 0.01 e in the median, and by about 0.3 e at most, in perchlorates, where our DFT code's match a calculation with all the electrons."}, "notes": ["A Bader charge is not an oxidation state: in a salt it's usually smaller, and in an alloy it also counts how the atoms share the space.", "Our own script averages the atoms' charges, and gives any maximum of the density on a bond between two like atoms of a non-metal or metalloid to those atoms.", "Electrons between the atoms, as in an electride, count as an atom's unless the density has a maximum there.", "The values leave out spin–orbit coupling."], "caution": "The crystal's structure or ground state is in some doubt; see the notes after the results.", "structure": {"cell": {"a": 5.505, "b": 9.643, "c": 4.48}, "sites": [["Ti", "4c", 0, 0.1712, 0.25], ["Pd", "8g", 0.2486, 0.9188, 0.25], ["Pt", "4c", 0, 0.6695, 0.25]], "relaxed_in": "r²SCAN", "starting_structure": "a calculated one from the Alexandria database"}, "values": {"mean_charges_e": {"Ti": 1.63, "Pd": -0.39, "Pt": -0.85}, "mean_basin_volumes_Å3": {"Ti": 9.3, "Pd": 15.8, "Pt": 18.7}}, "ground_state": {"method": "r²SCAN", "program": "our DFT code", "energy_above_hull_meV_per_atom": 16, "magnetic_order": "none"}, "notes_on_the_results": {"notes": ["The remaining notes are on the crystal's structure and ground state.", "Learned potentials relaxed some other structures of this formula and put them higher, and DFT didn't calculate them, so one may still be lower."]}, "run_times": {"this_property": ["Our DFT code, r²SCAN single point with Bader charges (8 atoms, 768 k-points): 51 s on 4 vCPUs (Intel Xeon)."]}}